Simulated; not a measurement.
{"case": "C in place of Si at the interface of NiSi₂(001) on Si(001)", "method": "The results below are calculated by density functional theory, and not measured. Each follows the name of its functional. The learned potential PET-MAD relaxed 225 starting structures. From its lowest, r²SCAN in our DFT code (PAW, 500 eV, Gaussian smearing of 0.1 eV) relaxed 14 to 0.02 eV/Å on a shifted 3×3 k-mesh, and gave the listed sites' values on 6×6. The slab has a dipole correction. Its two ends are held, at the distance that PET-MAD's relaxation or else the clean cell gave, unless r²SCAN's stress across it was over 0.3 GPa and so reset that. HSE06, also in our DFT code, ran on the whole cell at r²SCAN's structures. Its value is its difference from r²SCAN on 4×4, added to r²SCAN's. Taking that on 3×3 instead moves the energies and shifts that are given by up to 0.04 eV. For 4 of HSE06's sites our DFT code warned that a state with a gap or unpaired electrons might lie lower, which wasn't pursued. Band edges are the bulk crystal's in the same functional, placed in the cell by the potential at its atoms. For the lower density, only each region's lowest site, and any undistorted rival of a distorted one, were relaxed again by r²SCAN in a wider cell, with spin where they had it and values on 3×3. The meshes leave a change of under about 0.03 eV between the densities unresolved. A site has spin only where a moment is given. Nothing has spin–orbit coupling.", "check_against_measurements": "This method failed its check against measurements: r²SCAN missed 14 segregation and partition energies at silicides and germanides by 0.46 eV (root mean square), against 0.28 eV for guessing zero, though nearly all of those rest on one study each and about half weren't at equilibrium. Its shifts at the lowest site missed 22 measured changes in the effective barrier, mostly at unknown densities of dopant, by 0.26 eV, against 0.29 eV for guessing no change, and had the right sign for only 11 of the 15 that were 0.1 eV or more. No measurement tested the segregation energy from the semiconductor's interior, which site is lowest, the barriers themselves, or any value in HSE06 or at the lower density.", "numerical_checks": "In 24 cases at contacts, r²SCAN single points in VASP came within 0.08 eV of our DFT code's for one segregation energy each and any shift, and a finer k-mesh moved those by up to 0.04 eV. A longer search found no lower site for that energy but for a form of Se in Si that only a dense sheet can take. A slab thinner by a fifth moved four dopants' energies at one contact by up to 0.07 eV from the semiconductor's interior and 0.13 eV from the metal's.", "limits": "This is one ordered interface at 0 K, with one dopant atom in each cell. It has no steps, dislocations, vacancies, clusters or second phases, which can dominate a real sample, and nothing tests whether so much of the dopant would dissolve.", "interface": "Calculated figures here are r²SCAN's, unless another method is named. NiSi₂ (fluorite type, space group Fm-3m, with a = 5.39 Å before straining) is laid with its (001) face on Si(001), and its [1 0 0] direction along the semiconductor's [1 0 0]. The semiconductor has r²SCAN's own lattice, and the contact is strained to fit it, by +1.1% both along that direction and across it. The Si ends in a plane of 4 Si, with 2 bonds between those atoms. The next plane has 4 Ni, and the one over it 8 Si. The bonds from the semiconductor to the contact, up to 1.2 times the sum of the covalent radii, are 12 Si–Ni of 2.35 to 2.36 Å and 4 Si–Si of 2.52 Å. Each Ni atom at the interface has seven Si neighbours. The slab has 30 Å of the semiconductor under 16 Å of the contact. The contact's far face is held on the strained crystal's sites, and is bare. Hydrogen closes every bond of the semiconductor's far face. The learned potential PET-MAD searched over where each crystal ends and how the two lie, with single atoms of Ni and Si added or removed, and r²SCAN relaxed 7 of its lowest structures. The lowest of those was taken. Short anneals with that potential then found no lower arrangement of the same atoms. The search may have missed a lower structure, and kept only abrupt ones, so any mixing or further reaction of the two crystals is left out. The structure wasn't compared with a measured one.", "definitions": "The segregation energy is that of the cell with C on the lowest site found at the interface, less that with it on the lowest found in one side's interior, both in place of Si. It is negative where the dopant prefers the interface, which reaches from about 3.8 Å under the boundary to 3.8 Å over it. The boundary is the height at which Si, below, meets NiSi₂. The energies in sites count from that lowest site at the interface. Every cell is neutral and has one dopant, so in an interior too the dopants form a sheet. Its carriers can pass to the other side, 1 to 2 nm away, so that reference isn't a bulk crystal's at a set Fermi level. The shift is the doped cell's barrier for electrons less the clean cell's, from the electrostatic potential at the deep atoms of each side, so that it includes any band bending in the first 1 to 2 nm. The barrier for holes changes by as much the other way. A barrier lies between the Fermi level and a band edge of bulk Si, and is negative where the Fermi level is in that band. C was also tried in place of Ni or as an interstitial, with DFT only where the potential put that near the lowest. Sites that replace different atoms are compared at the chemical potentials that the crystals Si and NiSi₂ set.", "warnings": ["Some of these results are doubtful; see the notes after them."], "dopant_density_in_1e14_per_cm2": 1.69, "segregation_energy_eV": {"from the interior of Si": {"r2SCAN": -0.02, "HSE06": -0.02}, "from the interior of NiSi₂": {"r2SCAN": -2.41, "HSE06": -2.54}}, "electron_barrier_shift_eV": {"r2SCAN": 0.14, "HSE06": 0.15}, "lowest_site_at_the_interface": {"relaxed_in": "r2SCAN", "place": "the third atomic layer of Si", "sort": "in place of Si", "height_over_the_boundary_A": -3.1, "neighbours": "4 Si at 2.01 to 2.02 Å", "replaces_atom": 86}, "partition_energy_eV": {"inside NiSi₂ less inside Si": {"r2SCAN": 2.39, "HSE06": 2.52}}, "barriers_eV": {"r2SCAN": {"clean": {"for electrons": 0.22, "for holes": 0.56}, "doped": {"for electrons": 0.36, "for holes": 0.42}}, "HSE06": {"clean": {"for electrons": 0.33, "for holes": 0.82}, "doped": {"for electrons": 0.48, "for holes": 0.67}}}, "at_a_lower_density_in_r2SCAN": {"dopant_density_in_1e14_per_cm2": 0.84, "segregation_energy_eV": {"from the interior of Si": -0.09, "from the interior of NiSi₂": -2.55}, "electron_barrier_shift_eV": 0.05, "neighbours_at_the_interface": "4 Si at 1.99 to 2.00 Å"}, "over_all_sorts_of_site_in_r2SCAN": {"lowest_sort": {"at the interface": "in place of Si", "inside Si": "in place of Si", "inside NiSi₂": "in place of Ni"}, "segregation_energy_eV": {"from the interior of Si": -0.02, "from the interior of NiSi₂": -1.93}, "electron_barrier_shift_eV": 0.14}, "sites": [{"relaxed_in": "r2SCAN", "place": "the interior of Si", "sort": "in place of Si", "height_over_the_boundary_A": -16.7, "neighbours": "4 Si at 2.03 Å", "replaces_atom": 43, "counts_as_the_interface": false, "energy_eV": {"r2SCAN": 0.02, "HSE06": 0.02}}, {"relaxed_in": "r2SCAN", "place": "the seventh atomic layer of Si", "sort": "in place of Si", "height_over_the_boundary_A": -8.6, "neighbours": "4 Si at 2.02 to 2.03 Å", "replaces_atom": 49, "counts_as_the_interface": false, "energy_eV": {"r2SCAN": -0.03}}, {"relaxed_in": "r2SCAN", "place": "the third atomic layer of Si", "sort": "in place of Si", "height_over_the_boundary_A": -3.1, "neighbours": "4 Si at 2.01 to 2.02 Å", "replaces_atom": 86, "counts_as_the_interface": true, "energy_eV": {"r2SCAN": 0.0, "HSE06": 0.0}, "electron_barrier_shift_eV": {"r2SCAN": 0.14, "HSE06": 0.15}}, {"relaxed_in": "r2SCAN", "place": "the third atomic layer of Si", "sort": "in place of Si", "height_over_the_boundary_A": -3.0, "neighbours": "4 Si at 2.03 to 2.04 Å", "replaces_atom": 90, "counts_as_the_interface": true, "energy_eV": {"r2SCAN": 0.13, "HSE06": 0.16}, "electron_barrier_shift_eV": {"r2SCAN": 0.05, "HSE06": 0.04}}, {"relaxed_in": "r2SCAN", "place": "the second atomic layer of Si", "sort": "in place of Si", "height_over_the_boundary_A": -1.7, "neighbours": "4 Si at 2.01 to 2.12 Å and 1 Ni at 2.20 Å", "replaces_atom": 87, "counts_as_the_interface": true, "energy_eV": {"r2SCAN": 0.36}, "electron_barrier_shift_eV": {"r2SCAN": 0.02}}, {"relaxed_in": "r2SCAN", "place": "the first atomic layer of Si", "sort": "in place of Si", "height_over_the_boundary_A": -0.9, "neighbours": "3 Si at 1.92 to 1.94 Å and 1 Ni at 2.12 Å", "replaces_atom": 88, "moved_off_that_site_A": 0.4, "counts_as_the_interface": true, "energy_eV": {"r2SCAN": 0.64}, "electron_barrier_shift_eV": {"r2SCAN": 0.17}}, {"relaxed_in": "r2SCAN", "place": "the interior of NiSi₂", "sort": "in place of Ni", "height_over_the_boundary_A": 7.9, "neighbours": "4 Si at 1.82 to 1.95 Å", "replaces_atom": 143, "moved_off_that_site_A": 1.0, "counts_as_the_interface": false, "energy_eV": {"r2SCAN": 1.93}}, {"relaxed_in": "r2SCAN", "place": "the interior of NiSi₂", "sort": "as an interstitial", "height_over_the_boundary_A": 8.9, "neighbours": "3 Si at 1.78 to 1.89 Å and 1 Ni at 1.90 Å", "counts_as_the_interface": false, "energy_eV": {"r2SCAN": 2.01}}, {"relaxed_in": "r2SCAN", "place": "the interior of NiSi₂", "sort": "in place of Si", "height_over_the_boundary_A": 9.9, "neighbours": "4 Ni at 2.24 to 2.43 Å and 1 Si at 2.40 Å", "replaces_atom": 133, "counts_as_the_interface": false, "energy_eV": {"r2SCAN": 2.41, "HSE06": 2.54}}, {"relaxed_in": "r2SCAN", "place": "the interior of NiSi₂", "sort": "in place of Si", "height_over_the_boundary_A": 10.4, "neighbours": "2 Si at 1.91 to 1.92 Å and 3 Ni at 2.11 to 2.23 Å", "replaces_atom": 133, "moved_off_that_site_A": 1.0, "counts_as_the_interface": false, "energy_eV": {"r2SCAN": 2.49}}], "change_in_an_electrons_potential_energy": {"about": "In r²SCAN, with the dopant on that lowest site: the median over the other atoms in slices of 4 Å, against the deep atoms of Si.", "height_over_the_boundary_A": [-30, -26, -22, -18, -14, -10, -6, -2, 2, 6, 10, 14, 16], "eV": [0.0, 0.0, 0.0, 0.0, 0.01, 0.0, 0.03, -0.02, -0.13, -0.14, -0.14, -0.14, -0.15]}, "structures": {"about": "Cartesian positions in Å, both relaxed in r²SCAN. The doped one has the lowest site at the interface, and began from PET-MAD's relaxed structure. Atoms count from 1.", "cell": [[7.6993, 0.0, 0.0], [0.0, 7.6993, 0.0], [0.0, 0.0, 61.0305]], "boundary_z": 38.14, "held_atoms": [1, 2, 9, 10, 17, 18, 25, 26, 33, 34, 35, 36, 37, 38, 39, 40, 138, 139, 140, 150, 151, 152, 162, 163, 164, 174, 175, 176], "clean": ["Si 1.605 5.766 7.875", "Si 1.954 7.692 9.158", "Si 3.874 3.843 10.519", "Si 3.837 5.768 11.878", "Si 5.762 1.918 13.238", "Si 5.764 3.843 14.598", "Si 7.689 7.693 15.960", "Si 7.689 1.918 17.321", "Si 1.605 1.918 7.873", "Si 1.954 3.842 9.160", "Si 3.874 7.692 10.517", "Si 3.837 1.917 11.878", "Si 5.762 5.768 13.238", "Si 5.764 7.693 14.599", "Si 7.689 3.843 15.959", "Si 7.689 5.768 17.320", "Si 5.455 5.767 7.873", "Si 5.803 7.692 9.158", "Si 0.024 3.843 10.519", "Si 7.687 5.768 11.878", "Si 1.912 1.918 13.238", "Si 1.915 3.843 14.598", "Si 3.840 7.693 15.960", "Si 3.839 1.918 17.321", "Si 5.455 1.919 7.874", "Si 5.803 3.843 9.160", "Si 0.025 7.692 10.517", "Si 7.687 1.918 11.877", "Si 1.912 5.768 13.238", "Si 1.915 7.693 14.599", "Si 3.840 3.843 15.959", "Si 3.839 5.768 17.320", "H 0.132 5.765 7.675", "H 2.170 5.764 6.501", "H 2.172 1.920 6.500", "H 0.132 1.916 7.671", "H 3.982 5.768 7.669", "H 6.023 5.765 6.500", "H 3.982 1.919 7.673", "H 6.021 1.920 6.501", "Si 1.915 5.768 18.681", "Si 1.914 7.693 20.042", "Si 3.839 3.845 21.403", "Si 3.839 5.769 22.766", "Si 5.764 1.919 24.123", "Si 5.764 3.841 25.486", "Si 7.689 -0.001 26.847", "Si 7.689 1.920 28.216", "Si 1.914 5.770 29.558", "Si 1.915 7.683 30.930", "Si 3.839 3.857 32.290", "Si 1.915 1.919 18.682", "Si 1.914 3.844 20.042", "Si 3.839 7.692 21.403", "Si 3.839 1.919 22.762", "Si 5.764 5.769 24.128", "Si 5.764 7.696 25.486", "Si 7.689 3.841 26.847", "Si 7.689 5.769 28.200", "Si 1.914 1.920 29.580", "Si 1.915 3.857 30.930", "Si 3.839 7.684 32.290", "Si 5.764 5.768 18.681", "Si 5.764 7.692 20.042", "Si 7.689 3.845 21.403", "Si 7.689 5.769 22.766", "Si 1.914 1.919 24.123", "Si 1.914 3.841 25.486", "Si 3.839 -0.001 26.847", "Si 3.839 1.920 28.216", "Si 5.764 5.770 29.558", "Si 5.764 7.683 30.930", "Si 7.689 3.857 32.290", "Si 5.764 1.919 18.682", "Si 5.764 3.844 20.042", "Si 7.689 7.692 21.403", "Si 7.689 1.919 22.762", "Si 1.914 5.769 24.128", "Si 1.914 7.696 25.486", "Si 3.839 3.841 26.847", "Si 3.839 5.769 28.200", "Si 5.764 1.920 29.580", "Si 5.764 3.857 30.930", "Si 7.689 7.684 32.290", "Si 3.840 5.770 33.678", "Si 5.764 1.921 34.971", "Si 5.764 3.827 36.367", "Si 7.689 0.737 37.565", "Si 3.839 1.921 33.624", "Si 5.764 5.771 35.049", "Si 5.764 0.015 36.367", "Si 7.689 3.105 37.565", "Si 7.689 5.770 33.678", "Si 1.915 1.921 34.971", "Si 1.915 3.827 36.367", "Si 3.840 0.737 37.565", "Si 7.689 1.921 33.624", "Si 1.915 5.771 35.049", "Si 1.915 0.015 36.367", "Si 3.840 3.104 37.565", "Ni 1.915 0.035 38.733", "Si 3.840 7.684 39.985", "Si 1.915 1.921 40.026", "Ni 7.689 5.771 41.336", "Si 1.915 5.771 42.599", "Si 7.689 7.688 42.652", "Ni 5.764 3.857 43.964", "Ni 1.915 3.807 38.733", "Si 3.840 3.857 39.985", "Si 1.915 5.770 39.889", "Ni 7.689 1.921 41.373", "Si 1.915 1.921 42.646", "Si 7.689 3.854 42.652", "Ni 5.764 7.684 43.964", "Ni 5.764 0.035 38.733", "Si 7.689 7.684 39.985", "Si 5.764 1.921 40.026", "Ni 3.840 5.771 41.336", "Si 5.764 5.771 42.599", "Si 3.840 7.688 42.652", "Ni 1.915 3.857 43.964", "Ni 5.764 3.807 38.733", "Si 7.689 3.857 39.985", "Si 5.765 5.770 39.889", "Ni 3.840 1.921 41.373", "Si 5.764 1.921 42.646", "Si 3.840 3.854 42.652", "Ni 1.915 7.684 43.964", "Si 7.689 3.852 45.272", "Si 5.765 5.771 45.273", "Ni 3.840 1.921 46.573", "Si 5.765 1.921 47.893", "Si 3.840 3.845 47.899", "Ni 1.915 -0.001 49.179", "Si 3.840 7.697 50.515", "Si 1.915 1.921 50.517", "Ni 7.690 5.771 51.781", "Si 1.915 5.771 53.204", "Si 7.689 7.696 53.204", "Ni 5.765 3.846 54.531", "Si 7.689 7.689 45.272", "Si 5.764 1.921 45.265", "Ni 3.840 5.771 46.588", "Si 5.765 5.771 47.899", "Si 3.840 7.696 47.899", "Ni 1.915 3.843 49.179", "Si 3.840 3.844 50.515", "Si 1.915 5.771 50.514", "Ni 7.690 1.921 51.784", "Si 1.915 1.921 53.204", "Si 7.689 3.846 53.204", "Ni 5.765 7.695 54.531", "Si 3.840 3.852 45.272", "Si 1.915 5.771 45.273", "Ni 7.689 1.921 46.573", "Si 1.915 1.921 47.893", "Si 7.689 3.845 47.899", "Ni 5.765 -0.001 49.179", "Si 7.689 7.697 50.515", "Si 5.765 1.921 50.517", "Ni 3.840 5.771 51.781", "Si 5.765 5.771 53.204", "Si 3.840 7.696 53.204", "Ni 1.915 3.846 54.531", "Si 3.840 7.689 45.272", "Si 1.915 1.921 45.265", "Ni 7.689 5.771 46.588", "Si 1.915 5.771 47.899", "Si 7.689 7.696 47.899", "Ni 5.765 3.843 49.179", "Si 7.689 3.844 50.515", "Si 5.765 5.771 50.514", "Ni 3.840 1.921 51.784", "Si 5.765 1.921 53.204", "Si 3.840 3.846 53.204", "Ni 1.915 7.695 54.531"], "doped": ["Si 1.605 5.766 8.057", "Si 1.954 7.692 9.340", "Si 3.874 3.842 10.702", "Si 3.837 5.768 12.062", "Si 5.762 1.918 13.425", "Si 5.765 3.843 14.786", "Si 7.690 7.692 16.148", "Si 7.690 1.918 17.510", "Si 1.605 1.918 8.055", "Si 1.954 3.842 9.342", "Si 3.874 7.692 10.701", "Si 3.838 1.917 12.063", "Si 5.762 5.768 13.424", "Si 5.764 7.692 14.787", "Si 7.690 3.843 16.148", "Si 7.690 5.767 17.511", "Si 5.455 5.767 8.055", "Si 5.803 7.692 9.340", "Si 0.024 3.843 10.702", "Si 7.687 5.768 12.062", "Si 1.912 1.918 13.424", "Si 1.915 3.843 14.785", "Si 3.839 7.692 16.148", "Si 3.839 1.918 17.510", "Si 5.455 1.919 8.056", "Si 5.803 3.843 9.342", "Si 0.024 7.692 10.701", "Si 7.687 1.917 12.062", "Si 1.912 5.768 13.423", "Si 1.915 7.692 14.786", "Si 3.839 3.843 16.148", "Si 3.838 5.767 17.511", "H 0.132 5.765 7.857", "H 2.170 5.764 6.683", "H 2.172 1.920 6.682", "H 0.132 1.916 7.853", "H 3.982 5.768 7.851", "H 6.023 5.765 6.682", "H 3.982 1.919 7.855", "H 6.021 1.920 6.683", "Si 1.915 5.768 18.876", "Si 1.915 7.694 20.238", "Si 3.843 3.842 21.598", "Si 3.843 5.768 22.957", "Si 5.765 1.918 24.340", "Si 5.764 3.852 25.698", "Si 7.704 -0.013 27.047", "Si 7.698 1.919 28.395", "Si 1.915 5.768 29.858", "Si 1.915 7.746 31.191", "Si 3.898 3.797 32.496", "Si 1.915 1.918 18.873", "Si 1.915 3.841 20.238", "Si 3.843 7.694 21.597", "Si 3.846 1.918 22.963", "Si 5.765 5.768 24.324", "Si 5.765 7.684 25.698", "Si 7.703 3.851 27.047", "Si 7.720 5.768 28.425", "Si 1.915 1.919 29.766", "Si 1.916 3.790 31.192", "Si 3.896 7.740 32.495", "Si 5.764 5.768 18.871", "Si 5.764 7.693 20.232", "Si 7.686 3.842 21.598", "Si 7.687 5.768 22.957", "Si 1.915 1.918 24.314", "Si 1.915 3.844 25.672", "Si 3.826 -0.013 27.047", "Si 3.832 1.919 28.395", "Si 5.765 5.768 29.726", "Si 5.765 7.686 31.076", "Si 7.633 3.797 32.495", "Si 5.764 1.918 18.870", "Si 5.764 3.843 20.232", "Si 7.686 7.694 21.597", "Si 7.683 1.918 22.963", "Si 1.915 5.768 24.312", "Si 1.915 7.692 25.672", "Si 3.826 3.851 27.047", "Si 3.809 5.768 28.425", "Si 5.765 1.919 29.735", "Si 5.765 3.851 31.076", "Si 7.632 7.740 32.496", "Si 3.870 5.769 33.775", "C 5.765 1.920 35.042", "Si 5.764 3.570 36.213", "Si 7.691 0.744 37.537", "Si 4.091 1.919 33.934", "Si 5.765 5.769 35.156", "Si 5.766 0.269 36.214", "Si 7.690 3.095 37.537", "Si 7.660 5.768 33.775", "Si 1.915 1.919 35.030", "Si 1.915 3.831 36.387", "Si 3.840 0.743 37.537", "Si 7.439 1.919 33.934", "Si 1.915 5.769 35.091", "Si 1.916 0.007 36.387", "Si 3.839 3.095 37.537", "Ni 1.916 0.033 38.739", "Si 3.853 7.690 39.967", "Si 1.915 1.919 40.031", "Ni 7.675 5.768 41.307", "Si 1.915 5.768 42.568", "Si 7.685 7.679 42.638", "Ni 5.765 3.857 43.959", "Ni 1.915 3.806 38.738", "Si 3.853 3.847 39.967", "Si 1.915 5.769 39.888", "Ni 7.688 1.919 41.370", "Si 1.915 1.919 42.636", "Si 7.685 3.857 42.638", "Ni 5.765 7.680 43.959", "Ni 5.766 0.067 38.710", "Si 7.678 7.690 39.967", "Si 5.765 1.919 40.038", "Ni 3.854 5.768 41.306", "Si 5.765 5.768 42.588", "Si 3.845 7.679 42.638", "Ni 1.916 3.863 43.946", "Ni 5.765 3.772 38.710", "Si 7.677 3.847 39.967", "Si 5.765 5.769 39.836", "Ni 3.841 1.919 41.370", "Si 5.765 1.919 42.644", "Si 3.845 3.857 42.638", "Ni 1.915 7.673 43.946", "Si 7.692 3.853 45.263", "Si 5.765 5.768 45.266", "Ni 3.836 1.919 46.561", "Si 5.765 1.920 47.880", "Si 3.839 3.842 47.889", "Ni 1.915 -0.002 49.172", "Si 3.841 7.698 50.510", "Si 1.915 1.920 50.513", "Ni 7.689 5.770 51.778", "Si 1.915 5.771 53.204", "Si 7.689 7.696 53.204", "Ni 5.765 3.846 54.531", "Si 7.692 7.684 45.263", "Si 5.765 1.919 45.257", "Ni 3.839 5.768 46.582", "Si 5.765 5.769 47.892", "Si 3.839 7.696 47.889", "Ni 1.915 3.842 49.172", "Si 3.841 3.843 50.510", "Si 1.915 5.770 50.509", "Ni 7.689 1.921 51.784", "Si 1.915 1.921 53.204", "Si 7.689 3.846 53.204", "Ni 5.765 7.695 54.531", "Si 3.838 3.853 45.263", "Si 1.915 5.768 45.264", "Ni 7.693 1.919 46.561", "Si 1.915 1.920 47.885", "Si 7.691 3.842 47.889", "Ni 5.765 -0.001 49.169", "Si 7.689 7.698 50.510", "Si 5.765 1.920 50.512", "Ni 3.841 5.770 51.778", "Si 5.765 5.771 53.204", "Si 3.840 7.696 53.204", "Ni 1.915 3.846 54.531", "Si 3.838 7.684 45.263", "Si 1.915 1.919 45.248", "Ni 7.691 5.768 46.582", "Si 1.915 5.769 47.893", "Si 7.691 7.696 47.889", "Ni 5.765 3.840 49.169", "Si 7.689 3.843 50.510", "Si 5.765 5.770 50.507", "Ni 3.840 1.921 51.784", "Si 5.765 1.921 53.204", "Si 3.840 3.846 53.204", "Ni 1.915 7.695 54.531"]}, "notes_on_the_results": {"warnings": ["Inside NiSi₂, r²SCAN puts C 0.48 eV lower in place of Ni, so the main value from there isn't counted from its lowest site."]}, "run_times": ["r²SCAN relaxation in our DFT code, 22 runs (176 to 352 atoms): 180 to 702 s each on 16 vCPUs (AMD EPYC).", "search of the dopant's sites with the learned potential PET-MAD (176 atoms): 738 s on 16 vCPUs (Intel Xeon).", "r²SCAN single point in our DFT code, 28 runs (2 to 352 atoms): 3 to 707 s each on 16 vCPUs (AMD EPYC).", "HSE06 single point in our DFT code, 5 runs (176 atoms): 362 to 1,084 s each on 60 vCPUs (AMD EPYC, Intel Xeon).", "HSE06 single point in our DFT code, 5 runs (176 atoms): 366 to 507 s each on 32 vCPUs (AMD EPYC).", "r²SCAN single point in our DFT code, 3 runs (352 atoms): 363 to 390 s each on 32 vCPUs (AMD EPYC).", "r²SCAN band edges of a bulk crystal in our DFT code, 2 runs (2 atoms): 5 s each on 16 vCPUs (AMD EPYC).", "HSE06 band edges of a bulk crystal in our DFT code (2 atoms): 7 s on 16 vCPUs (AMD EPYC)."]}